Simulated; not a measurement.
{"formula": "Ti4NbIr3", "space_group": "Pmmm", "property": "optical response and colour of a metal", "method": {"name": "r²SCAN", "program": "dft", "known_error": "In our tests on 21 metals, its reflectance near 633 nm missed the measured one by 4 percentage points in the median, but by 19 to 28 in copper, TiN and AuAl₂, and in an earlier test by 38 in VN."}, "notes": ["The spectrum is that of independent particles, without local fields or spin–orbit coupling. The free electrons' damping isn't calculated, but taken as 0.1 eV. The transitions between bands are smeared by 0.1 eV, and their lifetimes, which would smooth peaks and dips, are left out.", "A reflectance is a flat surface's at normal incidence, and the colour is that of its mirror reflection in daylight. They and ε are means over polarisations. The film is free-standing and has that mean ε, and the sunlight is AM1.5G. The sphere is far smaller than the wavelength, and a value for a range is a mean over photon energy. The dip is the lowest clear local minimum from 390 to 750 nm, and its place is only rough.", "The lowest plasmon is taken as the first energy at which ε₁ rises through zero with an ε₂ under 2, or under 5 if that zero is sharp. The strongest peak of energy loss can lie far higher. Over 8 eV ε₁ often grazes zero, so the plasmon can be many eV wide, and another zero could have counted. Its energy hasn't been tested against measurement."], "structure": {"cell": {"a": 3.142, "b": 4.394, "c": 8.837}, "sites": [["Ti", "1a", 0, 0, 0], ["Ti", "1c", 0, 0, 0.5], ["Ti", "2r", 0, 0.5, 0.2521], ["Nb", "1f", 0.5, 0.5, 0], ["Ir", "1h", 0.5, 0.5, 0.5], ["Ir", "2s", 0.5, 0, 0.2585]], "relaxed_in": "r²SCAN", "starting_structure": "a calculated one from the Alexandria database"}, "values": {"unscreened_plasma_energy_of_free_electrons_eV": 3.82, "least_unscreened_plasma_energy_over_polarisations_eV": 2.82, "polarisation_of_plasmon_and_onset": "along a", "lowest_plasmon_eV": 11.51, "interband_onset_eV": null, "reflectance_percent": {"450 nm": 52, "550 nm": 60, "633 nm": 63, "650 nm": 64}, "permittivity_at_633_nm": {"ε1": -3.2, "ε2": 33}, "dip_in_reflectance": {"wavelength_nm": 400, "reflectance_percent": 50}, "interband_ε2": {"0.5 eV": 54, "0.75 eV": 43, "1 eV": 41, "1.25 eV": 45, "1.5 eV": 45, "2 eV": 32, "3 eV": 18, "5 eV": 13}, "plasmonic_quality_−ε1/ε2_at_633_nm": 0.1, "colour_CIELAB": {"L*": 82, "a*": 0, "b*": 7, "C*": 7}, "sunlight_absorbed_by_an_opaque_piece_percent": 38, "daylight_through_a_10_nm_film_percent": 16, "width_of_hyperbolic_range_eV": 0.0, "absorption_of_a_small_sphere_in_water_um2_per_um3": {"400 to 700 nm": 11, "700 to 1350 nm": 3.1}, "mean_interband_ε2_from_800_to_2500_nm": 44}, "ground_state": {"method": "r²SCAN", "program": "dft", "energy_above_hull_meV_per_atom": 20, "magnetic_order": "none"}, "notes_on_the_results": {"notes": ["The free electrons' plasma energy is 3.82 eV (5.0 along a, 3.2 along b and 2.8 along c). The plasmon is given for light polarised along a, where the crystal conducts best. That polarisation's ε₁ first rises through zero at 1.15 eV, but with an ε₂ of 40 that is too damped to count as a plasmon. The lowest zero that is sharp, or has little loss, is the plasmon at 11.51 eV.", "Up to 8 eV, the mean ε₂ of the transitions between bands has a local peak of 22 at 4.0 eV. For light polarised along a, the ε₂ of the transitions between bands is already over 1 at 0.3 eV, the lowest energy that is looked at, so no onset is given. A clear window, in which it stays under 1 just above the plasmon, is looked for only where the plasmon lies under 5 eV.", "At 633 nm, depending on the polarisation, it reflects 61% along a, 64% along b and 63% along c, a contrast of 3 points.", "The absorption of a small sphere of it in water has no strong, clear peak between 0.5 and 5 eV, but rises to 39 μm² per μm³ by 5 eV. The sphere's plasmon needs ε₁ near −3.5 and a small ε₂.", "From 0.47 eV to 1.15 eV, ε₁ is negative for one polarisation and positive for another, and that is the widest of several such stretches. But to count as hyperbolic it has to be larger in size than ε₂ in both, and no such range is 0.05 eV wide. Within that stretch it comes nearest at 0.78 eV, where ε is −25 + 49i along a, 15 + 38i along b and 24 + 49i along c."]}, "run_times": {"this_property": ["r²SCAN single point with independent-particle optics (8 atoms, 512 k-points, 138 bands, k·p interpolation between the k-points): 2.2 min on 4 vCPUs (AMD EPYC)."]}}